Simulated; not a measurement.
{"formula": "Ag2In2SeS3", "space_group": "C2", "property": "lattice thermal conductivity", "of": {"temperature_K": 300}, "method": {"name": "the phonons' Boltzmann equation with three-phonon, four-phonon and isotope scattering, and wave-like tunnelling between branches, on forces from r²SCAN+rVV10", "program": "The DFT code, phono3py 4.13 and FourPhonon 1.3, with our own scripts for the force constants", "known_error": "In our test of r²SCAN near 300 K on 7 crystals with such strongly damped phonons, it was typically a factor of 1.4 from the measured value, and mostly too low."}, "notes": ["Se and S are ordered here on sites with like surroundings, over which a real sample may mix them at random. The conductivity is the ordered model's. Scattering by disorder is left out, so the disordered alloy's may be several times lower, above all where it mixes unlike masses.", "The conductivity is a mean over directions, for the perfect lattice as it is at 0 K, whether or not that survives to this temperature.", "The force constants were fitted to the forces in 178 randomly displaced supercells, with Born charges found by perturbation theory with r²SCAN.", "The strongest bonds set the cubic forces' share, which says little of a loosely held atom.", "The carriers' medians are weighted by the heat that each mode carries, and that of the free path needn't be the product of the other two. These medians follow whichever modes still carry the heat, so more scattering can raise them.", "Branches are counted from the lowest at each wavevector.", "The phonons' mesh has 1,430 wavevectors, and a listed mode's share of the heat is that of all its equivalent wavevectors together. The modes nearest Γ also stand for the longer waves that the mesh misses, so their shares, and those of the lowest frequencies, depend on the mesh. The four-phonon rates are sampled at random, so the lifetime and share of a mode that is scattered mostly that way can be far off.", "Tunnelling between branches is in the conductivity, and is left out of the shares of the heat and of the medians.", "The grains' walls are taken to scatter every phonon. The values by axis within one grain have the bulk crystal's tunnelling.", "Wavevectors q are in the reciprocal axes of the conventional cell.", "The remaining notes are on the crystal's structure and ground state.", "r²SCAN+rVV10 puts Cu's and Ag's filled d levels too high, so such a compound's gap is typically 0.6 to 1.1 eV too narrow, and can close."], "caution": "Some of these results are doubtful; see the notes after them.", "values": {"conductivity_W_per_m_K": 0.52, "conductivity_by_axis_W_per_m_K": {"a": 0.6, "b": 0.45, "c": 0.55}, "principal_conductivities_W_per_m_K": [0.45, 0.51, 0.6], "isotopically_pure_conductivity_W_per_m_K": 0.52, "conductivity_in_100_nm_grains_W_per_m_K": 0.47, "conductivity_by_axis_within_one_100_nm_grain_W_per_m_K": {"a": 0.53, "b": 0.42, "c": 0.48}, "frequency_below_which_heat_is_carried_in_100_nm_grains_cm-1": {"50%": 38, "90%": 95}, "percent_of_heat_by_the_lowest_three_branches_in_100_nm_grains": 43, "lattice_thermal_diffusivity_mm2_per_s": 0.34, "isochoric_heat_capacity_MJ_per_m3_K": 1.55, "heat_carriers": {"median_free_path_nm": 3.3, "median_speed_km_per_s": 1.2, "median_lifetime_ps": 3.3, "percent_of_heat_capacity_that_carries_half_the_heat": 3.0}, "frequency_below_which_heat_is_carried_cm-1": {"50%": 35, "90%": 93}, "percent_of_heat_by_frequency_cm-1": {"0 to 20": 30, "20 to 40": 28, "40 to 60": 17, "60 to 80": 8, "80 to 100": 9, "100 to 120": 2, "120 to 140": 2, "over 140": 4}, "percent_of_heat_by_branch": {"1": 22, "2": 17, "3": 10, "4": 8, "5": 9, "6": 5, "7 to 24": 29}, "modes_that_carry_the_most_heat": [{"branch": 1, "at": "q = (0, 0, 1/11)", "equivalent_wavevectors": 2, "frequency_cm-1": 8, "speed_km_per_s": 1.9, "lifetime_ps": 60, "percent_of_heat": 3.1}, {"branch": 2, "at": "q = (1/5, 0, −1/11)", "equivalent_wavevectors": 2, "frequency_cm-1": 13, "speed_km_per_s": 2.2, "lifetime_ps": 35, "percent_of_heat": 2.4}, {"branch": 1, "at": "q = (1/5, 0, −1/11)", "equivalent_wavevectors": 2, "frequency_cm-1": 8, "speed_km_per_s": 1.6, "lifetime_ps": 63, "percent_of_heat": 2.2}, {"branch": 3, "at": "q = (0, 1/13, 0)", "equivalent_wavevectors": 2, "frequency_cm-1": 16, "speed_km_per_s": 3.5, "lifetime_ps": 14, "percent_of_heat": 1.9}, {"branch": 1, "at": "q = (1/5, 1/13, 0)", "equivalent_wavevectors": 4, "frequency_cm-1": 8, "speed_km_per_s": 1.4, "lifetime_ps": 39, "percent_of_heat": 1.8}, {"branch": 1, "at": "q = (1/5, 1/13, −1/11)", "equivalent_wavevectors": 4, "frequency_cm-1": 9, "speed_km_per_s": 1.5, "lifetime_ps": 25, "percent_of_heat": 1.4}, {"branch": 2, "at": "q = (0, 1/13, 1/11)", "equivalent_wavevectors": 4, "frequency_cm-1": 12, "speed_km_per_s": 2.0, "lifetime_ps": 14, "percent_of_heat": 1.4}, {"branch": 1, "at": "q = (0, 1/13, 1/11)", "equivalent_wavevectors": 4, "frequency_cm-1": 9, "speed_km_per_s": 1.3, "lifetime_ps": 28, "percent_of_heat": 1.1}], "heat_capacity_weighted_anharmonic_linewidth_percent_of_frequency": 4.8, "that_linewidth_without_four_phonon_scattering_percent": 2.7, "cubic_forces_at_classical_thermal_displacements_percent_of_harmonic": 24, "four_phonon_percent_of_heat_carrying_phonons_scattering": 39, "tunnelling_percent_of_conductivity": 23}, "structure": {"cell": {"a": 12.827, "b": 5.879, "c": 5.974, "beta": 117.4}, "sites": [["Ag", "4c", 0.1346, 0, 0.8647], ["In", "4c", 0.1251, 0.4866, 0.377], ["Se", "2a", 0, 0.7459, 0], ["S", "2b", 0, 0.2502, 0.5], ["S", "4c", 0.2479, 0.2338, 0.2631]], "relaxed_in": "r²SCAN+rVV10", "starting_structure": "a calculated one from the Open Quantum Materials Database"}, "ground_state": {"method": "r²SCAN+rVV10", "program": "dft", "energy_above_hull_meV_per_atom": 7, "magnetic_order": "none"}, "notes_on_the_results": {"notes": ["The direction of the lowest principal value lies along b.", "The conductivity would be 63% higher without four-phonon scattering, and 2% lower in the relaxation-time approximation.", "Our own correction for the longest sound waves, which phono3py's mesh samples poorly, gives 7% of the conductivity.", "Tunnelling isn't calculated again for the mean values without four-phonon scattering, with one isotope of each element and in grains, but is held at 0.12 W/(m K).", "By the fitted force constants, the lowest optical mode at Γ is 20 cm⁻¹, with 74% of its kinetic energy on Ag; and the lowest mode of the waves that double the cell, at the zone-boundary point q = (1, 0, 0), is 21 cm⁻¹, with 79% of its kinetic energy on Ag and 15% on Se. Under 40 cm⁻¹ the fit can be off by tens of cm⁻¹, and can hide a weak instability.", "At 300 K its phonons are strongly damped. Heat then also shifts their frequencies, which is left out, and can change the value by a third or more.", "A separate calculation of its harmonic spectrum, by frozen waves, found no imaginary mode at its own wavevectors."]}, "run_times": {"this_property": ["Drawing of randomly displaced supercells: 1 s on 4 vCPUs (Intel Xeon).", "r²SCAN+rVV10 single point, 144 runs: from 8 s (32 atoms, 2×2×2 k-mesh) to 35 s (40 atoms, 12 k-points) on 16 vCPUs, summing to 32 min.", "r²SCAN+rVV10 single point, 38 runs (24 atoms): from 21 s (9 k-points) to 50 s (12 k-points) on 4 vCPUs, summing to 20 min.", "r²SCAN DFPT permittivity and Born charges with their ground state (8 atoms, 200 k-points, further k-points of its own for the field's response): 87 s on 16 vCPUs (AMD EPYC).", "phono3py and FourPhonon, phonon Boltzmann transport with three-phonon scattering and randomly sampled four-phonon processes, after a fit of force constants to given forces (8 atoms, 1,430 three-phonon q-points): 5.4 min on 16 vCPUs (AMD EPYC).", "Together these used 12 vCPU-hours."]}}